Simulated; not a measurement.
{"formula": "CsCdAuS2", "space_group": "Cmme", "property": "relaxed structure and ground state", "method": {"name": "rev-vdW-DF2", "program": "VASP 6.6.1", "in_general": "The crystal is relaxed with density functional theory in VASP, a plane-wave PAW code, using rev-vdW-DF2, a nonlocal van der Waals functional, with spin. DFT starts from a learned potential's guess (PET-MAD or PET-OMat) where that lies near the starting structure, and from the starting structure too where the guess goes far. A few collinear magnetic orders are tried wherever a moment survives, and the relaxation keeps the starting symmetry unless such an order lowers it. All this is at 0 K, for perfectly ordered crystals, without zero-point energy, spin–orbit coupling or a Hubbard U. VASP gives the energies, forces and stresses, and our own optimiser moves the atoms and the cell, with the stress corrected for the finite cutoff."}, "values": {"volume_Å3_per_atom": 27.94, "density_g_per_cm3": 6.02, "formation_energy_eV_per_atom": -0.775, "band_gap_eV": 2.07, "least_direct_gap_eV": 2.31, "magnetic_order": "none"}, "structure": {"cell": {"a": 6.574, "b": 13.841, "c": 6.142}, "sites": [["Cs", "4g", 0, 0.25, 0.2688], ["Cd", "4a", 0.25, 0, 0], ["Au", "4d", 0, 0, 0.5], ["S", "8m", 0, 0.1106, 0.787]], "relaxed_in": "rev-vdW-DF2", "starting_structure": "a measured one from the Crystallography Open Database", "before_relaxation": {"space_group": "Cmme", "cell": {"a": 6.583, "b": 14.055, "c": 6.037}, "sites": [["Cs", "4g", 0, 0.25, 0.2719], ["Cd", "4a", 0.25, 0, 0], ["Au", "4d", 0, 0, 0.5], ["S", "8m", 0, 0.1087, 0.7881]]}}, "measured": ["Measured at an unlisted temperature: a = 6.583 Å, b = 14.055 Å and c = 6.037 Å (Chemistry - A European Journal, 1998; COD 1510375). The relaxed volume is 0.1% larger. In the measured cell, the relaxed fractional coordinates put every atom within 0.03 Å of its measured place."], "notes_on_the_results": {"notes": ["Relaxed CsCdAuS₂: space group Cmme, 10 atoms in the primitive cell, 27.94 Å³ per atom, 6.02 g/cm³", "Neighbours: Cs has 8 S (2 at 3.53, 2 at 3.72 and 4 at 3.83 Å) and 2 Au at 3.74 Å [CsS₈ cube]. Cd has 4 S at 2.60 Å [CdS₄ tetrahedron, angles 102 to 120°]. Au has 2 S at 2.33 Å (180° apart). S has 1 Au at 2.33 Å, 2 Cd at 2.60 Å and 4 Cs (1 at 3.53, 1 at 3.72 and 2 at 3.83 Å). The shortest Cd–Cd distance is 3.29 Å, Au–Au 3.29 Å and Cd–Au 3.48 Å.", "Formation energy: −0.775 eV per atom, from bcc Cs (space group Im-3m), hcp Cd (space group P6_3/mmc), fcc Au (space group Fm-3m) and orthorhombic S₈ (space group Fddd).", "Magnetism: no moments survive from a start with parallel spins.", "Band gap (rev-vdW-DF2): 2.07 eV, indirect, from the zone-boundary point k = (0, 0, 0.5) to a point near k = (0, 0, 0.07). The least direct gap is 2.31 eV, at a point near k = (0, 0, 0.07). Here k is in the reciprocal axes of the conventional cell."]}, "run_times": {"this_calculation": ["VASP, rev-vdW-DF2 single point, 2 runs (10 atoms): 49 s (16 k-points, spin-polarised, light settings) and 1.7 min (96 k-points) on 16 vCPUs (Intel Xeon).", "The learned potential PET-OMat, finite-difference Hessian to precondition DFT's relaxation (10 atoms): 7 s on 4 vCPUs (Intel Xeon).", "VASP, rev-vdW-DF2 relaxation (10 atoms, 16 k-points, 3 steps): 71 s on 16 vCPUs (AMD EPYC).", "VASP, rev-vdW-DF2 single point with band energies (10 atoms, 36 k-points, bands at 99 k-points): 1.7 min on 16 vCPUs (AMD EPYC).", "Together these used 87 vCPU-minutes."]}}